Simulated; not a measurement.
{"formula": "AgZnF5", "space_group": "P-1", "property": "spin–orbit splittings at the band edges", "method": {"name": "r²SCAN with spin–orbit coupling", "program": "dft", "known_error": "In our tests on 11 semiconductors with no atom heavier than tellurium, r²SCAN's split-off energies were typically 5% under the measured ones (in Carrier and Wei, arXiv:cond-mat/0403409), while its gaps are usually too narrow, and its spin splittings have had only one test against measurement (Sakano et al., arXiv:1205.3005)."}, "notes": ["The bands, and so the gap, were made self-consistent with spin–orbit coupling, with no atom moved.", "The crystal has an inversion, which with time reversal keeps every level twofold, so no band's spins are split.", "Coordinates of k are in the reciprocal axes of the conventional cell.", "The remaining notes are on the crystal's structure and ground state.", "In our tests on oxides and fluorides of Cu or Ag that is beyond divalent, the gap in r²SCAN was typically 45 to 65% narrower than HSE06's, which may itself be too wide."], "structure": {"cell": {"a": 5.007, "b": 6.095, "c": 7.124, "alpha": 100.56, "beta": 88.02, "gamma": 100.27}, "sites": [["Ag", "1a", 0, 0, 0], ["Ag", "1g", 0, 0.5, 0.5], ["Zn", "2i", 0.4795, 0.325, 0.8215], ["F", "2i", 0.2177, 1.0266, 0.7694], ["F", "2i", 0.1797, 0.46, 0.7225], ["F", "2i", 0.2612, 0.8521, 0.0979], ["F", "2i", 0.3127, 0.3729, 0.0825], ["F", "2i", 0.3344, 0.6844, 0.4324]], "relaxed_in": "r²SCAN", "starting_structure": "a calculated one from the Alexandria database"}, "values": {"r²SCAN_gap_without_the_coupling_eV": 0.78, "r²SCAN_gap_with_the_coupling_eV": 0.78, "valence_top_at": "zone-boundary point k = (0.5, 0, 0.5)", "conduction_bottom_at": "near k = (0.42, −0.38, 0.46)", "valence_spin_splitting_meV": 0, "valence_spin_splitting_coefficient_α_eV_Å": 0, "conduction_spin_splitting_meV": 0, "conduction_spin_splitting_coefficient_α_eV_Å": 0}, "ground_state": {"method": "r²SCAN", "program": "dft", "energy_above_hull_meV_per_atom": 46, "magnetic_order": "none"}, "notes_on_the_results": {"notes": ["Without the coupling, neither edge is a threefold level that lies clear of the other bands, so no split-off energy is given."]}, "run_times": {"this_property": ["r²SCAN+SOC single point with band energies (14 atoms, 80 k-points, with a search for the band edges over many further k-points): 23 s on 16 vCPUs (AMD EPYC)."]}}